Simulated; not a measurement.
{"material": "amorphous Mg₀.₈Si₀.₂O₁.₂ on 4H-SiC", "family": "amorphous insulators on GaN and silicon carbide", "design": {"channel": "4H-SiC", "host": "Mg", "guest": "Si", "share": 0.2, "nitrogen": 0}, "what": "one periodic stack of amorphous Mg₀.₈Si₀.₂O₁.₂ and 4H-SiC(0001), with two interfaces", "formula": "Mg44C120H24O78Si131", "method": "Quenched from the melt with the learned potential PET-MAD, and partly relaxed in r²SCAN with the channel's inner planes held. The barriers use this stack's line-up, HSE06 edges for the channel, and dielectric-dependent PBE0 edges for the vibrating glass. The channel is two mirrored halves, whose backs are capped with hydrogen and face each other across a gap.", "check_against_measurements": {"summary": "Barriers for holes were compared with 18 photoemission values from three groups, mostly of simple oxides on GaN. A change of insulator within one group's values was 0.63 eV off, against 1.03 eV for predicting no change, but among the metal oxides alone it was hardly better than predicting no change. Barriers for electrons failed the same check (1.6 eV off, no better than no change), and oxynitrides, the interface's own dipole and the other properties are unchecked.", "properties": {"barrier for holes": {"bar": "missed, with an error in a change of 0.63 eV, where 0.5 was allowed and predicting no change gives 1.03", "least_change_taken_as_resolved": "0.65 eV"}}, "failed": {"barrier for electrons": "an error in a change of 1.63 eV, against a bar of 0.50 and 1.60 for predicting no change"}}, "known_limit": "Against 12 measured cases on GaN and SiC, ten of this method's conduction edges were within about 0.8 eV, as often high as low. MgO's was about 3 eV too low, and that of an oxide of Al and Ti 1.5 eV too high. So a change in the barrier for electrons between insulators was no better than predicting none.", "caveats": ["By our own rule, a cell is partly crystallised if its cations' strongest Bragg peak is over half a perfect crystal's. Glassy ones have 0.15 to 0.4 of it, and some lie between.", "The hybrid's gaps of these glasses can miss those of real films by about 2 eV either way. Silica's is 9.9 eV against a measured 8.9 (Afanas'ev and Stesmans, 2000), and MgO's barriers on GaN are 2.3 eV for holes and 0.1 for electrons, against a measured 1.2 and 2.8 (Supardan and colleagues, 2019)."], "why_null": "On GaN, this method put the conduction edge about 3 eV too low for MgO, and 1.5 eV too high for an oxide of Al and Ti, so it gives no barrier for electrons for insulators like those.", "quench_ps": 14.1, "partly_crystallised": false, "strongest_bragg_peak_of_the_cations": 0.283, "barriers_ev": {"electrons": null, "holes": 2.744}, "r2scan_gap_at_one_k_point_ev": 2.594, "largest_force_left_ev_angstrom": 0.1, "structure_from_learned_potential": {"lattice_angstrom": [[9.228, 5.328, 0.0], [-9.228, 5.328, 0.0], [0.0, 0.0, 45.193]], "sites_fractional": [["Si", 0.9933, 0.4996, 0.6055], ["Si", 0.166, 0.8359, 0.6073], ["Si", 0.9986, 0.0018, 0.6062], ["Si", 0.1651, 0.3356, 0.6065], ["Si", 0.331, 0.6685, 0.6061], ["Si", 0.3332, 0.1686, 0.6068], ["Si", 0.4989, 0.5016, 0.6067], ["Si", 0.6659, 0.8342, 0.6052], ["Si", 0.4965, 0.0004, 0.6067], ["Si", 0.6699, 0.3387, 0.6061], ["Si", 0.8304, 0.6673, 0.6036], ["Si", 0.8314, 0.1674, 0.607], ["C", 0.1628, 0.667, 0.5932], ["C", 0.3313, 0.0008, 0.5927], ["C", 0.1664, 0.1688, 0.5928], ["C", 0.3324, 0.5017, 0.5927], ["C", 0.4986, 0.835, 0.5924], ["C", 0.5008, 0.3352, 0.5931], ["C", 0.6643, 0.6672, 0.5916], ["C", 0.8324, 0.0021, 0.5924], ["C", 0.6649, 0.1683, 0.5934], ["C", 0.8318, 0.5016, 0.591], ["C", 0.9996, 0.835, 0.5926], ["C", 0.9974, 0.3345, 0.5929], ["Si", 0.1659, 0.6667, 0.5508], ["Si", 0.3328, 0.0, 0.5508], ["Si", 0.1667, 0.1671, 0.5508], ["Si", 0.3332, 0.5002, 0.5508], ["Si", 0.4997, 0.8337, 0.5506], ["Si", 0.5001, 0.3335, 0.5509], ["Si", 0.6658, 0.6666, 0.5501], ["Si", 0.8333, 0.0007, 0.5506], ["Si", 0.6662, 0.1668, 0.5509], ["Si", 0.833, 0.4999, 0.5497], ["Si", 0.0004, 0.8339, 0.5505], ["Si", 0.9996, 0.3334, 0.5507], ["C", 0.1667, 0.5, 0.5369], ["C", 0.3333, 0.8333, 0.5369], ["C", 0.1667, 1.0, 0.5369], ["C", 0.3333, 0.3333, 0.5369], ["C", 0.5, 0.6667, 0.5369], ["C", 0.5, 0.1667, 0.5369], ["C", 0.6667, 0.5, 0.5369], ["C", 0.8333, 0.8333, 0.5369], ["C", 0.6667, 1.0, 0.5369], ["C", 0.8333, 0.3333, 0.5369], ["C", 0.0, 0.6667, 0.5369], ["C", 0.0, 0.1667, 0.5369], ["Si", 0.1667, 0.5, 0.495], ["Si", 0.3333, 0.8333, 0.495], ["Si", 0.1667, 1.0, 0.495], ["Si", 0.3333, 0.3333, 0.495], ["Si", 0.5, 0.6667, 0.495], ["Si", 0.5, 0.1667, 0.495], ["Si", 0.6667, 0.5, 0.495], ["Si", 0.8333, 0.8333, 0.495], ["Si", 0.6667, 1.0, 0.495], ["Si", 0.8333, 0.3333, 0.495], ["Si", 0.0, 0.6667, 0.495], ["Si", 0.0, 0.1667, 0.495], ["C", 0.1667, 0.6667, 0.481], ["C", 0.3333, 0.0, 0.481], ["C", 0.1667, 0.1667, 0.481], ["C", 0.3333, 0.5, 0.481], ["C", 0.5, 0.8333, 0.481], ["C", 0.5, 0.3333, 0.481], ["C", 0.6667, 0.6667, 0.481], ["C", 0.8333, 0.0, 0.481], ["C", 0.6667, 0.1667, 0.481], ["C", 0.8333, 0.5, 0.481], ["C", 0.0, 0.8333, 0.481], ["C", 0.0, 0.3333, 0.481], ["Si", 0.1667, 0.6667, 0.4392], ["Si", 0.3333, 0.0, 0.4392], ["Si", 0.1667, 0.1667, 0.4392], ["Si", 0.3333, 0.5, 0.4392], ["Si", 0.5, 0.8333, 0.4392], ["Si", 0.5, 0.3333, 0.4392], ["Si", 0.6667, 0.6667, 0.4392], ["Si", 0.8333, 0.0, 0.4392], ["Si", 0.6667, 0.1667, 0.4392], ["Si", 0.8333, 0.5, 0.4392], ["Si", 0.0, 0.8333, 0.4392], ["Si", 0.0, 0.3333, 0.4392], ["C", 1.0, 0.5, 0.4254], ["C", 0.1667, 0.8333, 0.4254], ["C", 0.0, 0.0, 0.4254], ["C", 0.1667, 0.3333, 0.4254], ["C", 0.3333, 0.6667, 0.4254], ["C", 0.3333, 0.1667, 0.4254], ["C", 0.5, 0.5, 0.4254], ["C", 0.6667, 0.8333, 0.4254], ["C", 0.5, 1.0, 0.4254], ["C", 0.6667, 0.3333, 0.4254], ["C", 0.8333, 0.6667, 0.4254], ["C", 0.8333, 0.1667, 0.4254], ["Si", 1.0, 0.5, 0.3835], ["Si", 0.1667, 0.8333, 0.3835], ["Si", 0.0, 0.0, 0.3835], ["Si", 0.1667, 0.3333, 0.3835], ["Si", 0.3333, 0.6667, 0.3835], ["Si", 0.3333, 0.1667, 0.3835], ["Si", 0.5, 0.5, 0.3835], ["Si", 0.6667, 0.8333, 0.3835], ["Si", 0.5, 1.0, 0.3835], ["Si", 0.6667, 0.3333, 0.3835], ["Si", 0.8333, 0.6667, 0.3835], ["Si", 0.8333, 0.1667, 0.3835], ["C", 0.1667, 0.6667, 0.3696], ["C", 0.3333, 0.0, 0.3696], ["C", 0.1667, 0.1667, 0.3696], ["C", 0.3333, 0.5, 0.3696], ["C", 0.5, 0.8333, 0.3696], ["C", 0.5, 0.3333, 0.3696], ["C", 0.6667, 0.6667, 0.3696], ["C", 0.8333, 0.0, 0.3696], ["C", 0.6667, 0.1667, 0.3696], ["C", 0.8333, 0.5, 0.3696], ["C", 0.0, 0.8333, 0.3696], ["C", 0.0, 0.3333, 0.3696], ["H", 0.1667, 0.6667, 0.3459], ["H", 0.3333, 0.0, 0.3459], ["H", 0.1667, 0.1667, 0.3459], ["H", 0.3333, 0.5, 0.3459], ["H", 0.5, 0.8333, 0.3459], ["H", 0.5, 0.3333, 0.3459], ["H", 0.6667, 0.6667, 0.3459], ["H", 0.8333, 0.0, 0.3459], ["H", 0.6667, 0.1667, 0.3459], ["H", 0.8333, 0.5, 0.3459], ["H", 0.0, 0.8333, 0.3459], ["H", 0.0, 0.3333, 0.3459], ["Si", 0.0028, 0.4995, 0.9991], ["Si", 0.1737, 0.8339, 0.0002], ["Si", 0.9991, 0.9985, 0.9995], ["Si", 0.1669, 0.3325, 0.0002], ["Si", 0.3361, 0.6701, 0.0012], ["Si", 0.3349, 0.1668, 0.9993], ["Si", 0.5022, 0.5001, 0.9989], ["Si", 0.6673, 0.8306, 0.9998], ["Si", 0.5007, 0.9952, 0.0003], ["Si", 0.6629, 0.3314, 0.9994], ["Si", 0.8386, 0.6699, 0.9992], ["Si", 0.8338, 0.1685, 0.0002], ["C", 0.167, 0.666, 0.0143], ["C", 0.3368, 0.0007, 0.0138], ["C", 0.1659, 0.164, 0.0132], ["C", 0.3351, 0.5011, 0.0132], ["C", 0.5028, 0.8326, 0.0149], ["C", 0.4991, 0.3332, 0.0139], ["C", 0.6701, 0.6662, 0.0134], ["C", 0.8341, 0.0002, 0.0133], ["C", 0.6656, 0.165, 0.0134], ["C", 0.8343, 0.5001, 0.0124], ["C", 0.0051, 0.8352, 0.013], ["C", 0.0001, 0.3332, 0.0143], ["Si", 0.1663, 0.6663, 0.0559], ["Si", 0.3341, 0.0003, 0.0557], ["Si", 0.1662, 0.1659, 0.0554], ["Si", 0.3338, 0.5002, 0.0554], ["Si", 0.5006, 0.8333, 0.0562], ["Si", 0.4998, 0.3334, 0.0555], ["Si", 0.6671, 0.6662, 0.0554], ["Si", 0.8337, 0.0003, 0.0555], ["Si", 0.6662, 0.1663, 0.0556], ["Si", 0.8334, 0.5001, 0.0551], ["Si", 0.001, 0.8339, 0.0555], ["Si", 0.9999, 0.3334, 0.0558], ["C", 0.1667, 0.5, 0.0695], ["C", 0.3333, 0.8333, 0.0695], ["C", 0.1667, 1.0, 0.0695], ["C", 0.3333, 0.3333, 0.0695], ["C", 0.5, 0.6667, 0.0695], ["C", 0.5, 0.1667, 0.0695], ["C", 0.6667, 0.5, 0.0695], ["C", 0.8333, 0.8333, 0.0695], ["C", 0.6667, 1.0, 0.0695], ["C", 0.8333, 0.3333, 0.0695], ["C", 0.0, 0.6667, 0.0695], ["C", 0.0, 0.1667, 0.0695], ["Si", 0.1667, 0.5, 0.1114], ["Si", 0.3333, 0.8333, 0.1114], ["Si", 0.1667, 1.0, 0.1114], ["Si", 0.3333, 0.3333, 0.1114], ["Si", 0.5, 0.6667, 0.1114], ["Si", 0.5, 0.1667, 0.1114], ["Si", 0.6667, 0.5, 0.1114], ["Si", 0.8333, 0.8333, 0.1114], ["Si", 0.6667, 1.0, 0.1114], ["Si", 0.8333, 0.3333, 0.1114], ["Si", 0.0, 0.6667, 0.1114], ["Si", 0.0, 0.1667, 0.1114], ["C", 0.1667, 0.6667, 0.1254], ["C", 0.3333, 0.0, 0.1254], ["C", 0.1667, 0.1667, 0.1254], ["C", 0.3333, 0.5, 0.1254], ["C", 0.5, 0.8333, 0.1254], ["C", 0.5, 0.3333, 0.1254], ["C", 0.6667, 0.6667, 0.1254], ["C", 0.8333, 0.0, 0.1254], ["C", 0.6667, 0.1667, 0.1254], ["C", 0.8333, 0.5, 0.1254], ["C", 0.0, 0.8333, 0.1254], ["C", 0.0, 0.3333, 0.1254], ["Si", 0.1667, 0.6667, 0.1672], ["Si", 0.3333, 0.0, 0.1672], ["Si", 0.1667, 0.1667, 0.1672], ["Si", 0.3333, 0.5, 0.1672], ["Si", 0.5, 0.8333, 0.1672], ["Si", 0.5, 0.3333, 0.1672], ["Si", 0.6667, 0.6667, 0.1672], ["Si", 0.8333, 0.0, 0.1672], ["Si", 0.6667, 0.1667, 0.1672], ["Si", 0.8333, 0.5, 0.1672], ["Si", 0.0, 0.8333, 0.1672], ["Si", 0.0, 0.3333, 0.1672], ["C", 1.0, 0.5, 0.1809], ["C", 0.1667, 0.8333, 0.1809], ["C", 0.0, 0.0, 0.1809], ["C", 0.1667, 0.3333, 0.1809], ["C", 0.3333, 0.6667, 0.1809], ["C", 0.3333, 0.1667, 0.1809], ["C", 0.5, 0.5, 0.1809], ["C", 0.6667, 0.8333, 0.1809], ["C", 0.5, 1.0, 0.1809], ["C", 0.6667, 0.3333, 0.1809], ["C", 0.8333, 0.6667, 0.1809], ["C", 0.8333, 0.1667, 0.1809], ["Si", 1.0, 0.5, 0.2229], ["Si", 0.1667, 0.8333, 0.2229], ["Si", 0.0, 0.0, 0.2229], ["Si", 0.1667, 0.3333, 0.2229], ["Si", 0.3333, 0.6667, 0.2229], ["Si", 0.3333, 0.1667, 0.2229], ["Si", 0.5, 0.5, 0.2229], ["Si", 0.6667, 0.8333, 0.2229], ["Si", 0.5, 1.0, 0.2229], ["Si", 0.6667, 0.3333, 0.2229], ["Si", 0.8333, 0.6667, 0.2229], ["Si", 0.8333, 0.1667, 0.2229], ["C", 0.1667, 0.6667, 0.2368], ["C", 0.3333, 0.0, 0.2368], ["C", 0.1667, 0.1667, 0.2368], ["C", 0.3333, 0.5, 0.2368], ["C", 0.5, 0.8333, 0.2368], ["C", 0.5, 0.3333, 0.2368], ["C", 0.6667, 0.6667, 0.2368], ["C", 0.8333, 0.0, 0.2368], ["C", 0.6667, 0.1667, 0.2368], ["C", 0.8333, 0.5, 0.2368], ["C", 0.0, 0.8333, 0.2368], ["C", 0.0, 0.3333, 0.2368], ["H", 0.1667, 0.6667, 0.2605], ["H", 0.3333, 0.0, 0.2605], ["H", 0.1667, 0.1667, 0.2605], ["H", 0.3333, 0.5, 0.2605], ["H", 0.5, 0.8333, 0.2605], ["H", 0.5, 0.3333, 0.2605], ["H", 0.6667, 0.6667, 0.2605], ["H", 0.8333, 0.0, 0.2605], ["H", 0.6667, 0.1667, 0.2605], ["H", 0.8333, 0.5, 0.2605], ["H", 0.0, 0.8333, 0.2605], ["H", 0.0, 0.3333, 0.2605], ["O", 0.555, 0.8292, 0.9099], ["O", 0.0072, 0.4932, 0.9628], ["O", 0.007, 0.171, 0.8547], ["O", 0.8068, 0.8935, 0.8013], ["O", 0.3345, 0.3389, 0.6898], ["O", 0.6357, 0.975, 0.6922], ["O", 0.2674, 0.7013, 0.9169], ["Mg", 0.7782, 0.2939, 0.8292], ["Mg", 0.572, 0.405, 0.8253], ["O", 0.264, 0.42, 0.8484], ["Mg", 0.1036, 0.8223, 0.7812], ["O", 0.1008, 0.3424, 0.9103], ["Mg", 0.827, 0.3475, 0.9443], ["O", 0.9178, 0.3625, 0.7775], ["O", 0.0943, 0.3027, 0.7362], ["O", 0.8301, 0.1687, 0.6434], ["Mg", 0.4203, 0.6192, 0.8372], ["Si", 0.8267, 0.5283, 0.6625], ["Si", 0.4021, 0.6968, 0.8984], ["Mg", 0.1302, 0.4158, 0.7713], ["Mg", 0.6429, 0.8268, 0.7193], ["Mg", 0.507, 0.0161, 0.7225], ["Mg", 0.5277, 0.9334, 0.8314], ["Mg", 0.9862, 0.0212, 0.8261], ["O", 0.8545, 0.2798, 0.7052], ["Si", 0.0978, 0.322, 0.8361], ["O", 0.226, 0.6251, 0.7608], ["Mg", 0.3098, 0.6479, 0.7198], ["O", 0.6648, 0.1086, 0.8098], ["O", 0.6188, 0.1686, 0.7507], ["O", 0.6948, 0.3627, 0.6432], ["O", 0.1514, 0.0071, 0.6907], ["O", 0.9611, 0.646, 0.6845], ["O", 0.168, 0.8384, 0.644], ["Mg", 0.2731, 0.3547, 0.8918], ["Mg", 0.328, 0.5009, 0.6691], ["Mg", 0.9638, 0.7817, 0.8793], ["Mg", 0.745, 0.8949, 0.8868], ["Mg", 0.1778, 0.4988, 0.9412], ["O", 0.4122, 0.5544, 0.9057], ["O", 0.0561, 0.8812, 0.9171], ["O", 0.8611, 0.6974, 0.9627], ["Si", 0.9422, 0.1994, 0.7198], ["O", 0.3608, 0.9591, 0.9173], ["O", 0.6669, 0.8278, 0.964], ["Mg", 0.5382, 0.6116, 0.7749], ["Mg", 0.5408, 0.1775, 0.7881], ["O", 0.8743, 0.5753, 0.8702], ["Mg", 0.0215, 0.6108, 0.8395], ["O", 0.6564, 0.325, 0.9635], ["O", 0.6242, 0.8327, 0.8481], ["O", 0.1611, 0.3383, 0.6427], ["O", 0.4729, 0.8296, 0.7453], ["Mg", 0.3364, 0.0193, 0.6703], ["Mg", 0.0079, 0.3459, 0.6698], ["Mg", 0.1661, 0.1761, 0.6682], ["O", 0.3619, 0.4241, 0.7674], ["O", 0.986, 0.9875, 0.961], ["O", 0.714, 0.3939, 0.7997], ["O", 0.6107, 0.6128, 0.8207], ["Si", 0.7256, 0.7873, 0.8291], ["O", 0.8147, 0.5071, 0.7459], ["O", 0.4822, 0.6743, 0.6929], ["Si", 0.1862, 0.9773, 0.7244], ["Mg", 0.77, 0.1488, 0.772], ["O", 0.3388, 0.17, 0.9635], ["Mg", 0.2759, 0.9954, 0.8264], ["O", 0.411, 0.2156, 0.8117], ["O", 0.3455, 0.221, 0.9027], ["Si", 0.3337, 0.8389, 0.9449], ["Mg", 0.9287, 0.2496, 0.8868], ["O", 0.6662, 0.8296, 0.6414], ["Mg", 0.9903, 0.8416, 0.6687], ["O", 0.9886, 0.1549, 0.689], ["Mg", 0.6732, 0.9875, 0.9402], ["Mg", 0.8776, 0.9047, 0.7607], ["Mg", 0.6678, 0.1485, 0.6693], ["O", 0.8594, 0.8419, 0.8529], ["O", 0.8109, 0.8147, 0.6913], ["O", 0.1591, 0.3286, 0.9646], ["O", 0.8288, 0.1712, 0.9634], ["O", 0.3366, 0.1707, 0.6431], ["O", 0.5082, 0.5001, 0.963], ["Mg", 0.1409, 0.659, 0.6659], ["Mg", 0.2566, 0.2117, 0.787], ["O", 0.4247, 0.01, 0.8541], ["Mg", 0.2445, 0.0461, 0.9298], ["O", 0.9941, 0.3986, 0.8412], ["O", 0.6963, 0.4931, 0.6879], ["O", 0.6434, 0.4546, 0.9089], ["O", 0.3173, 0.8832, 0.7892], ["Mg", 0.498, 0.3325, 0.6712], ["O", 0.9685, 0.4966, 0.643], ["O", 0.2579, 0.1238, 0.7447], ["O", 0.3274, 0.6747, 0.6422], ["O", 0.8328, 0.0711, 0.9099], ["O", 0.4914, 0.9663, 0.9633], ["O", 0.1991, 0.8411, 0.9636], ["O", 0.1731, 0.5273, 0.6894], ["O", 0.7028, 0.7241, 0.7481], ["O", 0.9953, 0.9986, 0.6423], ["Mg", 0.2861, 0.8493, 0.8794], ["O", 0.0336, 0.8569, 0.7421], ["O", 0.5008, 0.5034, 0.6429], ["O", 0.3329, 0.6885, 0.9649], ["O", 0.8449, 0.0618, 0.7426], ["O", 0.4452, 0.728, 0.7999], ["O", 0.975, 0.6253, 0.7966], ["O", 0.1288, 0.8135, 0.8529], ["Mg", 0.2867, 0.3144, 0.7303], ["Si", 0.9198, 0.8339, 0.9394], ["Mg", 0.8258, 0.9884, 0.6682], ["Mg", 0.5041, 0.8283, 0.6633], ["Mg", 0.6459, 0.6611, 0.6693], ["Mg", 0.4697, 0.1688, 0.8802], ["O", 0.1043, 0.2695, 0.8026], ["O", 0.2927, 0.9108, 0.7148], ["Mg", 0.9984, 0.1771, 0.9398], ["Mg", 0.7009, 0.327, 0.7212], ["O", 0.1208, 0.9967, 0.8019], ["Si", 0.7464, 0.4335, 0.8865], ["Si", 0.3638, 0.7707, 0.7744], ["O", 0.5296, 0.1804, 0.692], ["O", 0.8226, 0.6552, 0.6404], ["O", 0.6442, 0.3282, 0.8584], ["O", 0.7905, 0.7798, 0.9151], ["Mg", 0.8293, 0.6697, 0.7211], ["Mg", 0.5965, 0.6577, 0.9342], ["O", 0.8118, 0.3371, 0.9012], ["Mg", 0.4984, 0.336, 0.9399], ["O", 0.3557, 0.7143, 0.8651], ["O", 0.4915, 0.9966, 0.6433], ["Si", 0.8594, 0.4788, 0.7782]]}, "structure_after_r2scan": {"lattice_angstrom": [[9.228, 5.328, 0.0], [-9.228, 5.328, 0.0], [0.0, 0.0, 45.193]], "sites_fractional": [["Si", 0.9927, 0.4983, 0.6057], ["Si", 0.1659, 0.8348, 0.6075], ["Si", 0.998, 0.0003, 0.6066], ["Si", 0.1645, 0.3341, 0.6069], ["Si", 0.3307, 0.6672, 0.6065], ["Si", 0.3327, 0.1672, 0.6071], ["Si", 0.4982, 0.5004, 0.607], ["Si", 0.6654, 0.8328, 0.6056], ["Si", 0.4963, 0.9992, 0.607], ["Si", 0.6692, 0.3375, 0.6063], ["Si", 0.8298, 0.6662, 0.6039], ["Si", 0.8309, 0.1658, 0.6073], ["C", 0.1625, 0.6657, 0.5933], ["C", 0.3313, 1.0, 0.5929], ["C", 0.1658, 0.1674, 0.593], ["C", 0.3316, 0.5004, 0.5929], ["C", 0.4982, 0.8338, 0.5926], ["C", 0.5001, 0.3341, 0.5933], ["C", 0.6639, 0.6661, 0.5919], ["C", 0.8319, 0.0006, 0.5926], ["C", 0.6646, 0.1673, 0.5936], ["C", 0.8313, 0.5008, 0.5911], ["C", 0.999, 0.8335, 0.5928], ["C", 0.997, 0.3333, 0.5931], ["Si", 0.1658, 0.6666, 0.551], ["Si", 0.3328, 0.9999, 0.5511], ["Si", 0.1667, 0.1669, 0.5511], ["Si", 0.3332, 0.5001, 0.551], ["Si", 0.4997, 0.8336, 0.5509], ["Si", 0.5001, 0.3334, 0.5511], ["Si", 0.6658, 0.6665, 0.5504], ["Si", 0.8332, 0.0005, 0.5509], ["Si", 0.666, 0.1667, 0.5512], ["Si", 0.833, 0.4999, 0.55], ["Si", 0.0004, 0.8338, 0.5508], ["Si", 0.9995, 0.3334, 0.551], ["C", 0.1667, 0.5, 0.5369], ["C", 0.3333, 0.8333, 0.5369], ["C", 0.1667, 1.0, 0.5369], ["C", 0.3333, 0.3333, 0.5369], ["C", 0.5, 0.6667, 0.5369], ["C", 0.5, 0.1667, 0.5369], ["C", 0.6667, 0.5, 0.5369], ["C", 0.8333, 0.8333, 0.5369], ["C", 0.6667, 1.0, 0.5369], ["C", 0.8333, 0.3333, 0.5369], ["C", 0.0, 0.6667, 0.5369], ["C", 0.0, 0.1667, 0.5369], ["Si", 0.1667, 0.5, 0.495], ["Si", 0.3333, 0.8333, 0.495], ["Si", 0.1667, 1.0, 0.495], ["Si", 0.3333, 0.3333, 0.495], ["Si", 0.5, 0.6667, 0.495], ["Si", 0.5, 0.1667, 0.495], ["Si", 0.6667, 0.5, 0.495], ["Si", 0.8333, 0.8333, 0.495], ["Si", 0.6667, 1.0, 0.495], ["Si", 0.8333, 0.3333, 0.495], ["Si", 0.0, 0.6667, 0.495], ["Si", 0.0, 0.1667, 0.495], ["C", 0.1667, 0.6667, 0.481], ["C", 0.3333, 0.0, 0.481], ["C", 0.1667, 0.1667, 0.481], ["C", 0.3333, 0.5, 0.481], ["C", 0.5, 0.8333, 0.481], ["C", 0.5, 0.3333, 0.481], ["C", 0.6667, 0.6667, 0.481], ["C", 0.8333, 0.0, 0.481], ["C", 0.6667, 0.1667, 0.481], ["C", 0.8333, 0.5, 0.481], ["C", 0.0, 0.8333, 0.481], ["C", 0.0, 0.3333, 0.481], ["Si", 0.1667, 0.6667, 0.4392], ["Si", 0.3333, 0.0, 0.4392], ["Si", 0.1667, 0.1667, 0.4392], ["Si", 0.3333, 0.5, 0.4392], ["Si", 0.5, 0.8333, 0.4392], ["Si", 0.5, 0.3333, 0.4392], ["Si", 0.6667, 0.6667, 0.4392], ["Si", 0.8333, 0.0, 0.4392], ["Si", 0.6667, 0.1667, 0.4392], ["Si", 0.8333, 0.5, 0.4392], ["Si", 0.0, 0.8333, 0.4392], ["Si", 0.0, 0.3333, 0.4392], ["C", 1.0, 0.5, 0.4254], ["C", 0.1667, 0.8333, 0.4254], ["C", 0.0, 0.0, 0.4254], ["C", 0.1667, 0.3333, 0.4254], ["C", 0.3333, 0.6667, 0.4254], ["C", 0.3333, 0.1667, 0.4254], ["C", 0.5, 0.5, 0.4254], ["C", 0.6667, 0.8333, 0.4254], ["C", 0.5, 1.0, 0.4254], ["C", 0.6667, 0.3333, 0.4254], ["C", 0.8333, 0.6667, 0.4254], ["C", 0.8333, 0.1667, 0.4254], ["Si", 1.0, 0.5, 0.3835], ["Si", 0.1667, 0.8333, 0.3835], ["Si", 0.0, 0.0, 0.3835], ["Si", 0.1667, 0.3333, 0.3835], ["Si", 0.3333, 0.6667, 0.3835], ["Si", 0.3333, 0.1667, 0.3835], ["Si", 0.5, 0.5, 0.3835], ["Si", 0.6667, 0.8333, 0.3835], ["Si", 0.5, 1.0, 0.3835], ["Si", 0.6667, 0.3333, 0.3835], ["Si", 0.8333, 0.6667, 0.3835], ["Si", 0.8333, 0.1667, 0.3835], ["C", 0.1667, 0.6667, 0.3696], ["C", 0.3333, 0.0, 0.3696], ["C", 0.1667, 0.1667, 0.3696], ["C", 0.3333, 0.5, 0.3696], ["C", 0.5, 0.8333, 0.3696], ["C", 0.5, 0.3333, 0.3696], ["C", 0.6667, 0.6667, 0.3696], ["C", 0.8333, 0.0, 0.3696], ["C", 0.6667, 0.1667, 0.3696], ["C", 0.8333, 0.5, 0.3696], ["C", 0.0, 0.8333, 0.3696], ["C", 0.0, 0.3333, 0.3696], ["H", 0.1667, 0.6667, 0.3459], ["H", 0.3333, 0.0, 0.3459], ["H", 0.1667, 0.1667, 0.3459], ["H", 0.3333, 0.5, 0.3459], ["H", 0.5, 0.8333, 0.3459], ["H", 0.5, 0.3333, 0.3459], ["H", 0.6667, 0.6667, 0.3459], ["H", 0.8333, 0.0, 0.3459], ["H", 0.6667, 0.1667, 0.3459], ["H", 0.8333, 0.5, 0.3459], ["H", 0.0, 0.8333, 0.3459], ["H", 0.0, 0.3333, 0.3459], ["Si", 0.0032, 0.4988, 0.9994], ["Si", 0.1738, 0.8331, 0.0004], ["Si", 0.9994, 0.9976, 1.0], ["Si", 0.1674, 0.3316, 0.0004], ["Si", 0.3364, 0.6691, 0.0015], ["Si", 0.3352, 0.166, 0.9995], ["Si", 0.5024, 0.4992, 0.9993], ["Si", 0.6674, 0.8298, 0.0002], ["Si", 0.5008, 0.9948, 0.0006], ["Si", 0.6633, 0.3306, 0.9997], ["Si", 0.8386, 0.6691, 0.9995], ["Si", 0.8343, 0.1675, 0.0006], ["C", 0.1674, 0.6654, 0.0143], ["C", 0.3367, 0.0, 0.014], ["C", 0.1664, 0.1634, 0.0133], ["C", 0.3355, 0.5004, 0.0133], ["C", 0.503, 0.8322, 0.015], ["C", 0.4996, 0.3325, 0.014], ["C", 0.6702, 0.6653, 0.0136], ["C", 0.8345, 0.9993, 0.0135], ["C", 0.666, 0.1644, 0.0135], ["C", 0.8347, 0.4995, 0.0124], ["C", 0.0054, 0.8342, 0.0131], ["C", 0.0007, 0.3325, 0.0144], ["Si", 0.1663, 0.6662, 0.0558], ["Si", 0.3342, 0.0003, 0.0556], ["Si", 0.1662, 0.1657, 0.0554], ["Si", 0.3338, 0.5002, 0.0554], ["Si", 0.5006, 0.8331, 0.0561], ["Si", 0.4998, 0.3333, 0.0555], ["Si", 0.6671, 0.6661, 0.0554], ["Si", 0.8337, 0.0002, 0.0555], ["Si", 0.6661, 0.166, 0.0555], ["Si", 0.8333, 0.5001, 0.055], ["Si", 0.0012, 0.8338, 0.0555], ["Si", 0.9999, 0.3333, 0.0557], ["C", 0.1667, 0.5, 0.0695], ["C", 0.3333, 0.8333, 0.0695], ["C", 0.1667, 1.0, 0.0695], ["C", 0.3333, 0.3333, 0.0695], ["C", 0.5, 0.6667, 0.0695], ["C", 0.5, 0.1667, 0.0695], ["C", 0.6667, 0.5, 0.0695], ["C", 0.8333, 0.8333, 0.0695], ["C", 0.6667, 1.0, 0.0695], ["C", 0.8333, 0.3333, 0.0695], ["C", 0.0, 0.6667, 0.0695], ["C", 0.0, 0.1667, 0.0695], ["Si", 0.1667, 0.5, 0.1114], ["Si", 0.3333, 0.8333, 0.1114], ["Si", 0.1667, 1.0, 0.1114], ["Si", 0.3333, 0.3333, 0.1114], ["Si", 0.5, 0.6667, 0.1114], ["Si", 0.5, 0.1667, 0.1114], ["Si", 0.6667, 0.5, 0.1114], ["Si", 0.8333, 0.8333, 0.1114], ["Si", 0.6667, 1.0, 0.1114], ["Si", 0.8333, 0.3333, 0.1114], ["Si", 0.0, 0.6667, 0.1114], ["Si", 0.0, 0.1667, 0.1114], ["C", 0.1667, 0.6667, 0.1254], ["C", 0.3333, 0.0, 0.1254], ["C", 0.1667, 0.1667, 0.1254], ["C", 0.3333, 0.5, 0.1254], ["C", 0.5, 0.8333, 0.1254], ["C", 0.5, 0.3333, 0.1254], ["C", 0.6667, 0.6667, 0.1254], ["C", 0.8333, 0.0, 0.1254], ["C", 0.6667, 0.1667, 0.1254], ["C", 0.8333, 0.5, 0.1254], ["C", 0.0, 0.8333, 0.1254], ["C", 0.0, 0.3333, 0.1254], ["Si", 0.1667, 0.6667, 0.1672], ["Si", 0.3333, 0.0, 0.1672], ["Si", 0.1667, 0.1667, 0.1672], ["Si", 0.3333, 0.5, 0.1672], ["Si", 0.5, 0.8333, 0.1672], ["Si", 0.5, 0.3333, 0.1672], ["Si", 0.6667, 0.6667, 0.1672], ["Si", 0.8333, 0.0, 0.1672], ["Si", 0.6667, 0.1667, 0.1672], ["Si", 0.8333, 0.5, 0.1672], ["Si", 0.0, 0.8333, 0.1672], ["Si", 0.0, 0.3333, 0.1672], ["C", 1.0, 0.5, 0.1809], ["C", 0.1667, 0.8333, 0.1809], ["C", 0.0, 0.0, 0.1809], ["C", 0.1667, 0.3333, 0.1809], ["C", 0.3333, 0.6667, 0.1809], ["C", 0.3333, 0.1667, 0.1809], ["C", 0.5, 0.5, 0.1809], ["C", 0.6667, 0.8333, 0.1809], ["C", 0.5, 1.0, 0.1809], ["C", 0.6667, 0.3333, 0.1809], ["C", 0.8333, 0.6667, 0.1809], ["C", 0.8333, 0.1667, 0.1809], ["Si", 1.0, 0.5, 0.2229], ["Si", 0.1667, 0.8333, 0.2229], ["Si", 0.0, 0.0, 0.2229], ["Si", 0.1667, 0.3333, 0.2229], ["Si", 0.3333, 0.6667, 0.2229], ["Si", 0.3333, 0.1667, 0.2229], ["Si", 0.5, 0.5, 0.2229], ["Si", 0.6667, 0.8333, 0.2229], ["Si", 0.5, 1.0, 0.2229], ["Si", 0.6667, 0.3333, 0.2229], ["Si", 0.8333, 0.6667, 0.2229], ["Si", 0.8333, 0.1667, 0.2229], ["C", 0.1667, 0.6667, 0.2368], ["C", 0.3333, 0.0, 0.2368], ["C", 0.1667, 0.1667, 0.2368], ["C", 0.3333, 0.5, 0.2368], ["C", 0.5, 0.8333, 0.2368], ["C", 0.5, 0.3333, 0.2368], ["C", 0.6667, 0.6667, 0.2368], ["C", 0.8333, 0.0, 0.2368], ["C", 0.6667, 0.1667, 0.2368], ["C", 0.8333, 0.5, 0.2368], ["C", 0.0, 0.8333, 0.2368], ["C", 0.0, 0.3333, 0.2368], ["H", 0.1667, 0.6667, 0.2605], ["H", 0.3333, 0.0, 0.2605], ["H", 0.1667, 0.1667, 0.2605], ["H", 0.3333, 0.5, 0.2605], ["H", 0.5, 0.8333, 0.2605], ["H", 0.5, 0.3333, 0.2605], ["H", 0.6667, 0.6667, 0.2605], ["H", 0.8333, 0.0, 0.2605], ["H", 0.6667, 0.1667, 0.2605], ["H", 0.8333, 0.5, 0.2605], ["H", 0.0, 0.8333, 0.2605], ["H", 0.0, 0.3333, 0.2605], ["O", 0.5552, 0.8279, 0.9101], ["O", 0.0076, 0.492, 0.9632], ["O", 0.0092, 0.1684, 0.8551], ["O", 0.8075, 0.8915, 0.8017], ["O", 0.3337, 0.3365, 0.6902], ["O", 0.6369, 0.9732, 0.6926], ["O", 0.2685, 0.6999, 0.9172], ["Mg", 0.7801, 0.2917, 0.8293], ["Mg", 0.5732, 0.4024, 0.8259], ["O", 0.2658, 0.4168, 0.8487], ["Mg", 0.1042, 0.8197, 0.7816], ["O", 0.1031, 0.3416, 0.9107], ["Mg", 0.8275, 0.3461, 0.9448], ["O", 0.9176, 0.3597, 0.7779], ["O", 0.0935, 0.2989, 0.7366], ["O", 0.8293, 0.166, 0.6436], ["Mg", 0.421, 0.6165, 0.8375], ["Si", 0.826, 0.5261, 0.6626], ["Si", 0.4026, 0.6949, 0.8987], ["Mg", 0.1297, 0.4122, 0.7717], ["Mg", 0.6435, 0.8242, 0.7195], ["Mg", 0.5084, 0.0146, 0.7227], ["Mg", 0.5276, 0.9293, 0.8316], ["Mg", 0.987, 0.0181, 0.8265], ["O", 0.8542, 0.2768, 0.7054], ["Si", 0.0997, 0.319, 0.8364], ["O", 0.2264, 0.6218, 0.7613], ["Mg", 0.3092, 0.6445, 0.7201], ["O", 0.6649, 0.1051, 0.8104], ["O", 0.6186, 0.1664, 0.7513], ["O", 0.6942, 0.3611, 0.6434], ["O", 0.1515, 0.0045, 0.6909], ["O", 0.9599, 0.6431, 0.6847], ["O", 0.1666, 0.8353, 0.6442], ["Mg", 0.2751, 0.3528, 0.8923], ["Mg", 0.3275, 0.4984, 0.6693], ["Mg", 0.9639, 0.7781, 0.8798], ["Mg", 0.746, 0.8939, 0.8872], ["Mg", 0.1781, 0.4973, 0.9416], ["O", 0.4134, 0.5531, 0.9063], ["O", 0.0563, 0.8793, 0.9175], ["O", 0.8612, 0.6962, 0.963], ["Si", 0.942, 0.1967, 0.72], ["O", 0.3625, 0.9574, 0.9176], ["O", 0.6686, 0.8272, 0.9644], ["Mg", 0.5382, 0.6085, 0.7752], ["Mg", 0.5413, 0.175, 0.7888], ["O", 0.8752, 0.5716, 0.8707], ["Mg", 0.0218, 0.608, 0.8397], ["O", 0.6568, 0.3236, 0.9637], ["O", 0.6247, 0.8298, 0.8486], ["O", 0.1607, 0.3362, 0.643], ["O", 0.4735, 0.8273, 0.7456], ["Mg", 0.3362, 0.0168, 0.6703], ["Mg", 0.0071, 0.343, 0.6698], ["Mg", 0.1662, 0.1739, 0.6684], ["O", 0.3623, 0.4205, 0.7678], ["O", 0.9862, 0.9859, 0.9614], ["O", 0.7151, 0.392, 0.8002], ["O", 0.6123, 0.6109, 0.8212], ["Si", 0.7267, 0.7855, 0.8296], ["O", 0.8131, 0.5041, 0.7464], ["O", 0.4818, 0.6718, 0.6933], ["Si", 0.1868, 0.9742, 0.7245], ["Mg", 0.7697, 0.1462, 0.7724], ["O", 0.3392, 0.1682, 0.9638], ["Mg", 0.277, 0.9917, 0.8268], ["O", 0.4115, 0.2125, 0.8126], ["O", 0.346, 0.2176, 0.9031], ["Si", 0.3349, 0.8374, 0.9453], ["Mg", 0.9314, 0.2484, 0.8873], ["O", 0.6653, 0.828, 0.6418], ["Mg", 0.9903, 0.8395, 0.6688], ["O", 0.9885, 0.1522, 0.6893], ["Mg", 0.6745, 0.986, 0.9406], ["Mg", 0.8769, 0.9017, 0.7608], ["Mg", 0.6673, 0.1464, 0.6695], ["O", 0.8599, 0.8392, 0.8534], ["O", 0.8113, 0.8125, 0.6917], ["O", 0.1596, 0.3276, 0.9649], ["O", 0.8294, 0.1698, 0.9638], ["O", 0.3359, 0.1684, 0.6433], ["O", 0.5086, 0.4988, 0.9634], ["Mg", 0.1403, 0.6563, 0.6662], ["Mg", 0.2576, 0.2074, 0.7873], ["O", 0.4256, 0.0064, 0.8546], ["Mg", 0.2455, 0.0435, 0.9303], ["O", 0.997, 0.3967, 0.8414], ["O", 0.696, 0.491, 0.6881], ["O", 0.6442, 0.4515, 0.9094], ["O", 0.3182, 0.8803, 0.7895], ["Mg", 0.4968, 0.3303, 0.6713], ["O", 0.9679, 0.495, 0.6432], ["O", 0.2589, 0.12, 0.7449], ["O", 0.3274, 0.6724, 0.6427], ["O", 0.8338, 0.0699, 0.9103], ["O", 0.4921, 0.9656, 0.9636], ["O", 0.2001, 0.8394, 0.9638], ["O", 0.1723, 0.5244, 0.6898], ["O", 0.7026, 0.7211, 0.7484], ["O", 0.9953, 0.9968, 0.6426], ["Mg", 0.286, 0.8461, 0.8797], ["O", 0.0346, 0.8543, 0.7423], ["O", 0.5005, 0.5022, 0.6432], ["O", 0.334, 0.6872, 0.9651], ["O", 0.8442, 0.0594, 0.7429], ["O", 0.4457, 0.7254, 0.8002], ["O", 0.9753, 0.6229, 0.7969], ["O", 0.1293, 0.8107, 0.8533], ["Mg", 0.2859, 0.3104, 0.7307], ["Si", 0.9202, 0.8325, 0.9398], ["Mg", 0.8258, 0.9863, 0.6683], ["Mg", 0.5036, 0.8264, 0.6637], ["Mg", 0.6458, 0.6597, 0.6694], ["Mg", 0.4703, 0.1657, 0.8806], ["O", 0.1056, 0.266, 0.803], ["O", 0.2936, 0.9079, 0.715], ["Mg", 0.9993, 0.1765, 0.9402], ["Mg", 0.701, 0.3241, 0.7215], ["O", 0.1219, 0.9932, 0.8026], ["Si", 0.7471, 0.43, 0.887], ["Si", 0.3645, 0.7679, 0.7747], ["O", 0.5287, 0.1783, 0.6923], ["O", 0.8221, 0.6532, 0.6408], ["O", 0.6453, 0.3242, 0.8589], ["O", 0.791, 0.7792, 0.9156], ["Mg", 0.8293, 0.667, 0.7215], ["Mg", 0.5975, 0.6569, 0.9349], ["O", 0.8122, 0.3335, 0.9017], ["Mg", 0.4986, 0.3346, 0.9404], ["O", 0.3553, 0.7109, 0.8655], ["O", 0.4919, 0.9947, 0.6435], ["Si", 0.8598, 0.4763, 0.7786]]}, "definitions": "The barrier for holes is the channel's valence edge less the insulator's, and that for electrons is the insulator's conduction edge less the channel's. By our own rule, the glass's valence edge passes over one filled level for every 20 anions, which in oxides usually puts it 0.2 to 0.7 eV under the highest, and with nitrogen can put it further. Its conduction edge passes over up to as many empty levels that are spread over fewer than ten atoms.", "run_times": ["r²SCAN and HSE06 on the channel's crystal (8 atoms): 8 s on 16 vCPUs (Intel Xeon).", "melt, quench and vibrations of the glass with PET-MAD, 6 runs (132 atoms): 2,830 to 3,625 s each on 4 vCPUs (AMD EPYC).", "r²SCAN relaxation of the glass in the DFT code, 6 runs (132 atoms): 139 to 285 s each on 16 vCPUs (AMD EPYC, Intel Xeon).", "levels of the glass in the DFT code, once with HSE06 and twice with dielectric-dependent PBE0, 6 runs (132 atoms): 309 to 537 s each on 16 vCPUs (AMD EPYC, Intel Xeon).", "melt and quench of the insulator on the channel with PET-MAD, 10 runs (301 atoms): 630 to 2,177 s each on 16 vCPUs (AMD EPYC, Intel Xeon).", "r²SCAN relaxation of the stack in the DFT code, 10 runs (397 atoms): 172 to 303 s each on 16 vCPUs (AMD EPYC, Intel Xeon)."]}